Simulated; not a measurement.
{"formula": "Mg4PdAu5", "space_group": "P4/mmm", "property": "optical response and colour of a metal", "method": {"name": "r²SCAN", "program": "dft", "known_error": "In our tests on 21 metals, its reflectance near 633 nm missed the measured one by 4 percentage points in the median, but by 19 to 28 in copper, TiN and AuAl₂, and in an earlier test by 38 in VN."}, "notes": ["The spectrum is that of independent particles, without local fields or spin–orbit coupling. The free electrons' damping isn't calculated, but taken as 0.1 eV. The transitions between bands are smeared by 0.1 eV, and their lifetimes, which would smooth peaks and dips, are left out.", "A reflectance is a flat surface's at normal incidence, and the colour is that of its mirror reflection in daylight. They and ε are means over polarisations. The film is free-standing and has that mean ε, and the sunlight is AM1.5G. The sphere is far smaller than the wavelength, and a value for a range is a mean over photon energy.", "r²SCAN puts the filled d bands of Au too high, so any transitions from them begin too low, in a true metal by some tenths of an eV.", "The lowest plasmon is taken as the first energy at which ε₁ rises through zero with an ε₂ under 2, or under 5 if that zero is sharp."], "structure": {"cell": {"a": 3.344, "c": 15.4}, "sites": [["Mg", "2g", 0, 0, 0.1906], ["Mg", "2g", 0, 0, 0.3976], ["Pd", "1a", 0, 0, 0], ["Au", "1d", 0.5, 0.5, 0.5], ["Au", "2h", 0.5, 0.5, 0.0982], ["Au", "2h", 0.5, 0.5, 0.2956]], "relaxed_in": "r²SCAN", "starting_structure": "a calculated one from the Alexandria database"}, "values": {"unscreened_plasma_energy_of_free_electrons_eV": 7.26, "polarisation_of_plasmon_and_onset": "none, as they are those of the mean ε", "lowest_plasmon_eV": null, "interband_onset_eV": null, "reflectance_percent": {"450 nm": 74, "550 nm": 77, "633 nm": 80, "650 nm": 80}, "permittivity_at_633_nm": {"ε1": -20, "ε2": 13}, "interband_ε2": {"0.5 eV": 74, "0.75 eV": 41, "1 eV": 29, "1.25 eV": 28, "1.5 eV": 21, "2 eV": 12, "3 eV": 5.2, "5 eV": 3.3}, "plasmonic_quality_−ε1/ε2_at_633_nm": 1.6, "colour_CIELAB": {"L*": 90, "a*": 1, "b*": 2, "C*": 2}, "sunlight_absorbed_by_an_opaque_piece_percent": 19, "daylight_through_a_10_nm_film_percent": 28, "width_of_hyperbolic_range_eV": 0.0, "absorption_of_a_small_sphere_in_water_um2_per_um3": {"400 to 700 nm": 17, "700 to 1350 nm": 2.4}, "mean_interband_ε2_from_800_to_2500_nm": 36}, "ground_state": {"method": "r²SCAN", "program": "dft", "energy_above_hull_meV_per_atom": 54, "magnetic_order": "none"}, "notes_on_the_results": {"notes": ["The free electrons' plasma energy is 7.26 eV (7.2 across c and 7.3 along c). The mean ε₁ first rises through zero at 7.86 eV, but with an ε₂ of 2.4 that is too damped to count as a plasmon. With such a loss a zero counts only if its width is under a fifth of its energy, and this one's width is more than that energy. The mean ε has no plasmon up to 23 eV.", "The mean ε₂ of the transitions between bands is already over 1 at 0.3 eV, the lowest energy that is looked at, so no onset is given.", "At 633 nm, depending on the polarisation, it reflects 81% across c and 78% along c, a contrast of 3 points.", "Between 0.5 and 5 eV, a small sphere of it in water absorbs with its most prominent peak at 4.24 eV, where its cross-section for each volume is 115 μm² per μm³ and ε is −2.7 + 3.7i for the polarisation that absorbs most. The sphere's plasmon needs ε₁ near −3.5 and a small ε₂.", "From 7.68 eV to 8 eV, the highest that is looked at, ε₁ is negative for one polarisation and positive for another, and that is the widest of several such stretches. But to count as hyperbolic it has to be larger in size than ε₂ in both, and no such range is 0.05 eV wide. Within that stretch it comes nearest at 7.91 eV, where ε is 0.07 + 2.3i across c and −0.07 + 2.4i along c.", "The remaining notes are on the crystal's structure and ground state.", "Another structure of this formula, one from Alexandria in space group C2/m, lies 23 meV per atom below the crystal."]}, "run_times": {"this_property": ["r²SCAN single point with independent-particle optics (10 atoms, 324 k-points, 162-point k-mesh for the optics, 137 bands, k·p interpolation between the k-points): 1.7 min on 4 vCPUs (Intel Xeon)."]}}